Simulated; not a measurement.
{"formula": "Au5In2Al", "space_group": "Cm", "property": "orbital make-up of the electronic states", "method": {"name": "r²SCAN, with Löwdin's projections of the states", "program": "our DFT code", "known_error": "In our tests on 61 crystals, our DFT code and VASP agreed within 0.05 eV on a centre and 1 point on a share nine times in ten, but another choice of orbitals often changes a share by 10 to 60% of itself, and typically moves a centre by 0.1 eV, or by 0.3 for an early metal's d and 0.7 for a metal's p."}, "notes": ["Our DFT code projects the states on free atoms' orbitals, made orthogonal by Löwdin's method, and our own script averages over energy, so counts and shares are approximate.", "A shell's centre is the mean energy of the middle 80% of its filled states, over all its element's atoms, and its marks are the means around their 10% and 90% points. Its count includes its share of the bonds, so a formally empty shell has one too.", "Energies are from the Fermi level, and states are counted down to −12 eV, or −17 for In 5s, In 5p and Al 3p. A shell may have gaps between its marks, so its centre is a mean and needn't be a level. Weight in a distant band can pull a mark far out, and the centre too.", "Densities of states are of both spins, and are converged to about 5%, except beside narrow peaks and in dips. Those at the Fermi level are averaged over about 0.1 eV, so beside a steep edge they take in its tail.", "The rest of the states lies in shells that aren't named, such as most elements' outer s, or in no orbital, as between the atoms. Most metals' empty p shells aren't projected on, so their neighbours' counts and shares take in part of that weight.", "These states are calculated without spin–orbit coupling, which would split Au 5d and In 5p."], "values": {"filled_shells": {"Au 5d": {"electrons_per_atom": 9.7, "centre_eV": -4.82, "lower_mark_eV": -6.4, "upper_mark_eV": -3.1}, "In 5s": {"electrons_per_atom": 1.3, "centre_eV": -5.57, "lower_mark_eV": -8.8, "upper_mark_eV": -1.0}, "In 5p": {"electrons_per_atom": 2.2, "centre_eV": -3.91, "lower_mark_eV": -7.8, "upper_mark_eV": -0.6}, "Al 3p": {"electrons_per_atom": 2.2, "centre_eV": -4.22, "lower_mark_eV": -7.6, "upper_mark_eV": -0.6}}, "states_at_the_fermi_level_per_eV_per_atom": 0.31, "mean_states_per_eV_per_atom_in_ranges_from_the_fermi_level": {"−1.5 to 0 eV": 0.32, "−0.3 to 0 eV": 0.3, "0 to 0.3 eV": 0.3, "0 to 1.5 eV": 0.29}, "shares_at_the_fermi_level_percent": {"In 5p": 30, "Au 5d": 17, "Al 3p": 15, "In 5s": 9, "the rest": 29}, "states_at_the_fermi_level_per_eV_per_atom_of_its_element": {"Au 5d": 0.085, "In 5s": 0.11, "In 5p": 0.36, "Al 3p": 0.37}}, "structure": {"cell": {"a": 6.512, "b": 8.843, "c": 6.036, "beta": 115.48}, "sites": [["Au", "2a", 0, 0, 0], ["Au", "2a", 0.2699, 0, 0.7291], ["Au", "2a", 0.5321, 0, 0.4502], ["Au", "4b", 0.3244, 0.2357, 0.097], ["In", "4b", 0.3911, 0.2819, 0.5971], ["Al", "2a", 0.6582, 0, 0.107]], "relaxed_in": "r²SCAN", "starting_structure": "a calculated one from the Alexandria database"}, "ground_state": {"method": "r²SCAN", "program": "our DFT code", "energy_above_hull_meV_per_atom": 67, "magnetic_order": "none"}, "notes_on_the_results": {"notes": ["Within 1.5 eV of the Fermi level the density of states, per eV and atom and averaged over about 0.1 eV, is highest (0.36) at −0.40 eV. Within 1.5 eV of the Fermi level it is lowest (0.27) at +1.25 eV."]}, "run_times": {"this_property": ["Our DFT code, r²SCAN single point with density of states (8 atoms, 7×7×7 k-mesh, 2,352-point k-mesh for the density of states): 58 s on 16 vCPUs (AMD EPYC)."]}}